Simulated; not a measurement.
{"formula": "AgAu2Sn4", "space_group": "C2/m", "property": "electric field gradients and quadrupole couplings", "method": {"name": "r²SCAN", "program": "dft", "known_error": "These runs use's own PAW data, which differ from the ground state's."}, "notes": ["The gradients are for atoms at rest. Vzz is the tensor's principal value of largest size. A coupling is the size of eQVzz/h, for the isotope's tabulated quadrupole moment Q (Stone, IAEA, INDC(NDS)-0833, 2021). A site's number counts its element's sites in the structure's order.", "Spin–orbit coupling is left out, which can move the gradients at and beside Au and Sn. In our tests it moved some heavy elements' by next to nothing, and Bi's in Bi₂Se₃ by over half.", "The remaining notes are on the crystal's structure and ground state.", "r²SCAN puts grey tin, the reference for Sn, about 0.1 eV per atom too far below white tin, the metal (against the real difference in Mehl et al., arXiv:2010.07168). So a metal's formation energy can be about 0.1 eV too high for each Sn atom, as our fit to measured intermetallics also finds, with a wide scatter. That changes its energy above the hull only where elemental Sn is a competing phase."], "caution": "Some of these results are doubtful; see the notes after them.", "structure": {"cell": {"a": 12.999, "b": 4.355, "c": 7.04, "beta": 121.72}, "sites": [["Ag", "2a", 0, 0, 0], ["Au", "4i", 0.2584, 0, 0.2755], ["Sn", "4i", 0.1112, 0, 0.474], ["Sn", "4i", 0.3663, 0, 0.0273]], "relaxed_in": "r²SCAN", "starting_structure": "a calculated one from the Alexandria database"}, "values": {"sites": {"Ag": {"Vzz_1e21_V_per_m2": -4.6, "asymmetry": 0.15}, "Au": {"Vzz_1e21_V_per_m2": 7.51, "asymmetry": 0.05, "Vzz_axis": "along c", "isotope": "197Au", "quadrupole_coupling_size_MHz": 99.4, "highest_NQR_line_MHz": 49.7}, "Sn1": {"Vzz_1e21_V_per_m2": -2.41, "asymmetry": 0.52}, "Sn2": {"Vzz_1e21_V_per_m2": 10.2, "asymmetry": 0.28}}}, "ground_state": {"method": "r²SCAN", "program": "dft", "energy_above_hull_meV_per_atom": 42, "magnetic_order": "none"}, "notes_on_the_results": {"notes": ["By Löwdin's projections in the DFT code, Au's d orbitals hold 9.59 electrons, and dxy + dx²−y² − (dxz + dyz)/2 − dz² is 0.00, with z along the axis of Vzz. These counts move charge from anions to cations, so they compare only between sites with like neighbours, and to about 0.03 electron. A positive imbalance makes Vzz more positive, but uneven p orbitals, which aren't counted, often outweigh it.", "The gradient at Au is less sure than the known error says. Those of linear gold(I) were 11 to 38% too small, and those of square-planar gold(III) up to 1.9 mm/s off, most of all where the measured one is near zero.", "At Ag, Sn1 and Sn2, a coarser mesh of k-points may change the gradient by up to a quarter, or by 0.04 × 10²¹ V/m² where it is small."]}, "run_times": {"this_property": ["r²SCAN single point with electric field gradients (7 atoms, 2,304 k-points): 26 s on 16 vCPUs (Intel Xeon).", "r²SCAN single point with electric field gradients on a coarser k-mesh as a check (7 atoms, 1,215 k-points): 2.2 min on 4 vCPUs (Intel Xeon).", "r²SCAN single point (7 atoms, 576 k-points): 11 s on 16 vCPUs (AMD EPYC).", "Together these used 19 vCPU-minutes."]}}